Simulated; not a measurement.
{"material": "amorphous La₀.₇Si₀.₃O₁.₆₅ on monolayer MoS₂", "family": "amorphous insulators on monolayer channels", "design": {"channel": "MoS2", "host": "La", "guest": "Si", "share": 0.3, "nitrogen": 0}, "what": "one periodic stack of amorphous La₀.₇Si₀.₃O₁.₆₅ and monolayer MoS₂, with two interfaces", "formula": "La28Mo12H8O70S24Si12", "method": "A stack is periodic, with one perfect trigonal prismatic sheet of 12 formula units between the two faces of a film of the insulator. The film was melted and quenched alone by the learned potential PET-MAD, with every mass set to 25 u, and four hydrogens on each face, which extra anions balance (two H₂O in an oxide). Restraints kept it within 21 Å, the anions apart, and each hydrogen on an anion near its face. That potential, with D3's dispersion, laid the sheet on the film and set the stack's height. Then r²SCAN+rVV10 relaxed its atoms for up to about eight steps at Γ, and r²SCAN at one other k-point lined up the sheet and the film's middle by the potentials at their atoms. The insulator's edges are medians over 6 cells of the glass alone, which PET-MAD quenched and r²SCAN relaxed. They are from PBE0 with 1/ε∞ of exact exchange, in one snapshot of PET-MAD's zero-point and 300 K vibrations. The sheet is cut from the 2H crystal, as r²SCAN+rVV10 relaxes that. Its edges are the free sheet's in HSE06, each moved as spin–orbit coupling moves r²SCAN's. The code is our DFT code, but for the crystal, the spin–orbit shifts and the glass's ε∞, which are VASP's.", "check_against_measurements": {"summary": "This method failed its check, against 20 barriers for holes by photoemission on MoS₂ and WS₂ of one or more layers. A change of insulator was 1.31 eV off (root mean square), where 0.5 was allowed and predicting no change gives 1.28. The values were 1.0 eV off, and the worst, one each of TiO₂ and ZnO, 2.5 eV. Three changes of channel on silica were 0.95 eV off, against 0.57. Six conduction edges by internal photoemission were from 0.4 eV too low to 1.4 eV too high. These figures are from before hydrogen was tethered to the anions in the melt. The channel's gap, which the barrier for electrons subtracts, is unchecked, as are the density, the permittivity and the bonds.", "properties": {}}, "caveats": ["The barriers rest on the dipoles of the film's faces, which the potential and the assumed amount of hydrogen set, and the standard errors leave that out. The potential feels no long-range field, and nothing keeps a film unpolarised. So a stack's barriers are for the film's middle, between faces whose own can differ by 2 eV. An insulator that is grown on a sheet may meet it quite differently, and its screening of the sheet's gap isn't included.", "A stack has a gap if r²SCAN gives it over 0.3 eV at its one k-point. The others are averaged in, and the mean is unsound if they are the majority.", "By our own rule, a cell is partly crystallised if its cations' strongest Bragg peak is over half a perfect crystal's. Glassy ones have 0.15 to 0.4 of it, and some lie between.", "The hybrid's gaps of these glasses can miss those of real films by about 2 eV either way. Silica's is 9.9 eV against a measured 8.9 (Afanas'ev and Stesmans, 2000).", "The quick quench leaves defects in some films, such as molecules of water, or silicon with under four anions."], "this_stack": {"electron_barrier_ev": 3.374, "hole_barrier_ev": 0.574, "r2scan_gap_at_one_k_point_ev": 1.414}, "mean_of_all_stacks": {"electron_barrier_ev": 3.73, "hole_barrier_ev": 0.213, "percent_with_a_gap": 93.75}, "partly_crystallised": false, "strongest_bragg_peak_of_the_cations": 0.309, "closest_pair_across_without_hydrogen": {"atoms": "S–O", "angstrom": 2.84}, "hydrogens_on_no_anion": 0, "oxygens_with_two_or_more_hydrogens": 0, "silicons_with_under_four_anions": 0, "quench_ps": 15.3, "structure_from_learned_potential": {"lattice_angstrom": [[11.0, 0.0, 0.0], [-5.5, 9.526, 0.0], [0.0, 0.0, 24.798]], "sites_fractional": [["Mo", 0.171, 0.6518, 0.052], ["S", 0.8388, 0.3183, 0.9931], ["S", 0.8396, 0.3193, 0.1157], ["Mo", 0.339, 0.986, 0.0523], ["S", 0.0044, 0.6522, 0.9895], ["S", 0.0058, 0.6535, 0.1153], ["Mo", 0.1718, 0.1514, 0.0528], ["S", 0.8386, 0.8187, 0.9899], ["S", 0.8393, 0.8192, 0.1151], ["Mo", 0.3373, 0.4838, 0.0529], ["S", 0.0061, 0.1526, 0.9899], ["S", 0.0057, 0.1518, 0.1155], ["Mo", 0.5047, 0.8182, 0.0527], ["S", 0.1714, 0.4851, 0.9898], ["S", 0.1706, 0.4845, 0.1147], ["Mo", 0.5058, 0.3182, 0.0532], ["S", 0.1725, 0.9858, 0.9898], ["S", 0.172, 0.9855, 0.1149], ["Mo", 0.6729, 0.6515, 0.0523], ["S", 0.3395, 0.3173, 0.9905], ["S", 0.3384, 0.3182, 0.116], ["Mo", 0.839, 0.9855, 0.0527], ["S", 0.5035, 0.6501, 0.9906], ["S", 0.5074, 0.6514, 0.1145], ["Mo", 0.67, 0.1502, 0.054], ["S", 0.339, 0.8191, 0.9891], ["S", 0.3375, 0.8195, 0.1146], ["Mo", 0.8389, 0.4874, 0.0532], ["S", 0.5068, 0.1529, 0.9902], ["S", 0.5038, 0.1518, 0.116], ["Mo", 0.0056, 0.8189, 0.0524], ["S", 0.6717, 0.4841, 0.9897], ["S", 0.6718, 0.4858, 0.1156], ["Mo", 0.0072, 0.3183, 0.0529], ["S", 0.6707, 0.985, 0.991], ["S", 0.672, 0.9842, 0.116], ["O", 0.5812, 0.13, 0.4363], ["La", 0.65, 0.3303, 0.3643], ["O", 0.289, 0.1071, 0.5359], ["Si", 0.6514, 0.5044, 0.4913], ["O", 0.7772, 0.656, 0.4713], ["O", 0.751, 0.7014, 0.7843], ["O", 0.4723, 0.7576, 0.5378], ["O", 0.2809, 0.4225, 0.8716], ["O", 0.5178, 0.1256, 0.5815], ["Si", 0.9927, 0.2772, 0.7647], ["O", 0.4348, 0.6728, 0.7958], ["O", 0.5734, 0.5466, 0.5371], ["O", 0.9753, 0.1502, 0.3832], ["O", 0.0677, 0.6518, 0.7478], ["Si", 0.8096, 0.7641, 0.6417], ["O", 0.1991, 0.3027, 0.6429], ["O", 0.2051, 0.8883, 0.355], ["O", 0.9553, 0.3926, 0.4807], ["Si", 0.3296, 0.9103, 0.314], ["O", 0.4529, 0.8953, 0.342], ["La", 0.0115, 0.3371, 0.3275], ["O", 0.367, 0.7905, 0.4479], ["La", 0.3208, 0.9969, 0.4485], ["La", 0.7006, 0.0222, 0.3886], ["La", 0.7099, 0.1844, 0.5217], ["O", 0.6843, 0.9334, 0.7524], ["La", 0.5363, 0.6902, 0.7126], ["O", 0.8551, 0.8545, 0.3317], ["La", 0.823, 0.546, 0.7546], ["La", 0.3881, 0.441, 0.2725], ["O", 0.765, 0.0674, 0.8742], ["La", 0.894, 0.9419, 0.7711], ["La", 0.9413, 0.7301, 0.4007], ["O", 0.7226, 0.6204, 0.6766], ["La", 0.1823, 0.1611, 0.8568], ["O", 0.285, 0.8431, 0.5364], ["O", 0.2883, 0.3503, 0.4715], ["O", 0.9361, 0.1651, 0.7146], ["O", 0.7251, 0.59, 0.354], ["O", 0.1318, 0.4228, 0.749], ["La", 0.7223, 0.8119, 0.5244], ["O", 0.3434, 0.6331, 0.212], ["La", 0.8017, 0.2971, 0.8708], ["O", 0.161, 0.0595, 0.7668], ["O", 0.7053, 0.4035, 0.5161], ["O", 0.4041, 0.2603, 0.8226], ["O", 0.3372, 0.1941, 0.3976], ["O", 0.5591, 0.3647, 0.277], ["La", 0.9662, 0.1217, 0.6235], ["La", 0.6928, 0.1442, 0.7065], ["O", 0.8962, 0.4777, 0.388], ["O", 0.5445, 0.2502, 0.7359], ["O", 0.6108, 0.7603, 0.8813], ["Si", 0.3881, 0.1561, 0.5902], ["O", 0.2408, 0.5567, 0.3017], ["O", 0.3804, 0.0704, 0.2908], ["O", 0.2141, 0.57, 0.5224], ["O", 0.3837, 0.4408, 0.3699], ["O", 0.6716, 0.4056, 0.8252], ["O", 0.0682, 0.3097, 0.5508], ["La", 0.5405, 0.9043, 0.8297], ["Si", 0.3304, 0.7374, 0.5089], ["La", 0.2385, 0.8959, 0.7382], ["O", 0.0803, 0.9669, 0.4342], ["O", 0.2854, 0.0577, 0.6394], ["O", 0.8331, 0.4179, 0.6793], ["O", 0.978, 0.486, 0.5816], ["O", 0.1365, 0.4874, 0.4023], ["Si", 0.2285, 0.6416, 0.2516], ["O", 0.3544, 0.6246, 0.6438], ["La", 0.5302, 0.5429, 0.8351], ["O", 0.5701, 0.1366, 0.8253], ["O", 0.9655, 0.9488, 0.8664], ["O", 0.7645, 0.2158, 0.3342], ["Si", 0.5414, 0.2561, 0.8015], ["O", 0.2636, 0.8003, 0.2626], ["La", 0.7225, 0.4528, 0.6111], ["O", 0.9883, 0.5, 0.8692], ["La", 0.049, 0.1423, 0.4753], ["O", 0.7032, 0.8197, 0.6239], ["O", 0.1888, 0.7706, 0.6464], ["O", 0.9654, 0.9837, 0.5495], ["La", 0.4277, 0.8674, 0.6201], ["O", 0.5461, 0.4138, 0.4414], ["O", 0.1617, 0.2567, 0.2893], ["La", 0.1028, 0.8705, 0.5819], ["O", 0.4693, 0.4732, 0.7432], ["O", 0.2989, 0.8359, 0.817], ["La", 0.3408, 0.452, 0.5757], ["O", 0.7814, 0.0359, 0.48], ["Si", 0.0513, 0.444, 0.536], ["O", 0.6378, 0.771, 0.3949], ["O", 0.4556, 0.3188, 0.611], ["O", 0.0634, 0.5409, 0.2338], ["O", 0.462, 0.94, 0.7052], ["O", 0.7591, 0.1264, 0.6127], ["La", 0.3233, 0.2624, 0.7093], ["O", 0.8554, 0.7073, 0.5886], ["La", 0.3857, 0.6576, 0.3797], ["O", 0.0723, 0.6657, 0.4557], ["Si", 0.0203, 0.5122, 0.4315], ["O", 0.9488, 0.8894, 0.6704], ["La", 0.1872, 0.5937, 0.8237], ["O", 0.8602, 0.3006, 0.7775], ["La", 0.1032, 0.0595, 0.3391], ["La", 0.1, 0.5377, 0.6706], ["Si", 0.6947, 0.719, 0.3417], ["O", 0.5653, 0.6671, 0.2993], ["Si", 0.3803, 0.3487, 0.4216], ["O", 0.0217, 0.1996, 0.8143], ["H", 0.6435, 0.4468, 0.2645], ["H", 0.4477, 0.1119, 0.2622], ["H", 0.0278, 0.5631, 0.2018], ["H", 0.3883, 0.6997, 0.1831], ["H", 0.9421, 0.8624, 0.8842], ["H", 0.8308, 0.0364, 0.8827], ["H", 0.2697, 0.4357, 0.9093], ["H", 0.6901, 0.8062, 0.9049]]}, "structure_after_r2scan": {"lattice_angstrom": [[11.0, 0.0, 0.0], [-5.5, 9.526, 0.0], [0.0, 0.0, 24.798]], "sites_fractional": [["Mo", 0.1423, 0.6055, 0.0504], ["S", 0.8092, 0.2716, 0.9906], ["S", 0.8097, 0.2731, 0.1148], ["Mo", 0.3095, 0.9402, 0.0495], ["S", 0.9762, 0.6058, 0.9874], ["S", 0.9766, 0.6076, 0.1134], ["Mo", 0.1423, 0.1053, 0.0511], ["S", 0.8103, 0.7736, 0.9871], ["S", 0.8092, 0.772, 0.1131], ["Mo", 0.3095, 0.4385, 0.0512], ["S", 0.9764, 0.1071, 0.9882], ["S", 0.9758, 0.1046, 0.1143], ["Mo", 0.4757, 0.7716, 0.0509], ["S", 0.1424, 0.4385, 0.9883], ["S", 0.1441, 0.44, 0.1141], ["Mo", 0.4769, 0.2721, 0.0505], ["S", 0.1428, 0.9404, 0.9869], ["S", 0.1434, 0.939, 0.1134], ["Mo", 0.6436, 0.6057, 0.0495], ["S", 0.3092, 0.2716, 0.9879], ["S", 0.3103, 0.2719, 0.114], ["Mo", 0.8086, 0.9393, 0.0506], ["S", 0.4747, 0.6045, 0.9876], ["S", 0.4794, 0.6049, 0.1127], ["Mo", 0.6414, 0.1041, 0.0521], ["S", 0.3092, 0.7715, 0.9868], ["S", 0.3084, 0.775, 0.1121], ["Mo", 0.8099, 0.4405, 0.0513], ["S", 0.4782, 0.1063, 0.9873], ["S", 0.4741, 0.1049, 0.1139], ["Mo", 0.9767, 0.7734, 0.0503], ["S", 0.6437, 0.4383, 0.987], ["S", 0.6423, 0.4398, 0.1135], ["Mo", 0.9775, 0.2726, 0.0519], ["S", 0.6406, 0.9386, 0.9887], ["S", 0.6417, 0.9371, 0.1146], ["O", 0.5913, 0.148, 0.4381], ["La", 0.6597, 0.3446, 0.3701], ["O", 0.3, 0.1193, 0.5356], ["Si", 0.6606, 0.5231, 0.4919], ["O", 0.7826, 0.6761, 0.4712], ["O", 0.7614, 0.7172, 0.7875], ["O", 0.4832, 0.772, 0.539], ["O", 0.2933, 0.4306, 0.8722], ["O", 0.5309, 0.145, 0.5833], ["Si", 0.0078, 0.294, 0.764], ["O", 0.4425, 0.6871, 0.7986], ["O", 0.5839, 0.5615, 0.5395], ["O", 0.9812, 0.1635, 0.3838], ["O", 0.0748, 0.6618, 0.7488], ["Si", 0.8194, 0.7794, 0.6438], ["O", 0.2082, 0.3175, 0.6426], ["O", 0.1871, 0.8824, 0.3498], ["O", 0.9676, 0.4153, 0.4796], ["Si", 0.3175, 0.9192, 0.3097], ["O", 0.4481, 0.9254, 0.3411], ["La", 0.0198, 0.3518, 0.3299], ["O", 0.3821, 0.8085, 0.448], ["La", 0.3273, 0.0081, 0.4468], ["La", 0.7102, 0.0386, 0.3906], ["La", 0.7226, 0.2022, 0.5235], ["O", 0.6933, 0.9507, 0.7576], ["La", 0.5446, 0.7064, 0.7141], ["O", 0.8595, 0.8674, 0.328], ["La", 0.8241, 0.5534, 0.7529], ["La", 0.3954, 0.4449, 0.2779], ["O", 0.7717, 0.0702, 0.8881], ["La", 0.902, 0.9552, 0.7714], ["La", 0.9435, 0.745, 0.3992], ["O", 0.7274, 0.6345, 0.6777], ["La", 0.1944, 0.1773, 0.8537], ["O", 0.2973, 0.859, 0.5365], ["O", 0.2937, 0.3592, 0.4726], ["O", 0.944, 0.1781, 0.7157], ["O", 0.7231, 0.6019, 0.3513], ["O", 0.1537, 0.4316, 0.748], ["La", 0.7321, 0.8288, 0.5275], ["O", 0.3481, 0.6407, 0.2051], ["La", 0.8358, 0.305, 0.868], ["O", 0.1759, 0.0841, 0.7674], ["O", 0.7179, 0.423, 0.5145], ["O", 0.4257, 0.2747, 0.8299], ["O", 0.3529, 0.214, 0.3955], ["O", 0.5477, 0.3453, 0.2819], ["La", 0.9769, 0.1367, 0.6238], ["La", 0.7028, 0.1614, 0.7068], ["O", 0.9074, 0.4998, 0.3879], ["O", 0.5679, 0.2762, 0.7407], ["O", 0.6117, 0.7653, 0.8904], ["Si", 0.3975, 0.1705, 0.5903], ["O", 0.248, 0.5641, 0.2992], ["O", 0.3399, 0.065, 0.2807], ["O", 0.2255, 0.5865, 0.5214], ["O", 0.3891, 0.4619, 0.3724], ["O", 0.6957, 0.4234, 0.8306], ["O", 0.0722, 0.3259, 0.5513], ["La", 0.548, 0.9162, 0.8328], ["Si", 0.3436, 0.754, 0.5089], ["La", 0.2467, 0.9091, 0.737], ["O", 0.091, 0.9843, 0.4316], ["O", 0.2949, 0.0718, 0.6397], ["O", 0.8403, 0.4317, 0.6774], ["O", 0.9909, 0.51, 0.5807], ["O", 0.1493, 0.5137, 0.4011], ["Si", 0.2366, 0.6464, 0.2483], ["O", 0.3644, 0.6396, 0.6456], ["La", 0.5416, 0.5561, 0.8369], ["O", 0.5941, 0.1534, 0.8276], ["O", 0.976, 0.9616, 0.8687], ["O", 0.7743, 0.2328, 0.3371], ["Si", 0.5637, 0.275, 0.8068], ["O", 0.2696, 0.8038, 0.2594], ["La", 0.7298, 0.4695, 0.6096], ["O", 0.034, 0.4963, 0.8848], ["La", 0.0573, 0.155, 0.4757], ["O", 0.7165, 0.8403, 0.6271], ["O", 0.1992, 0.7852, 0.6477], ["O", 0.9772, 0.9983, 0.5503], ["La", 0.4381, 0.8831, 0.6204], ["O", 0.5533, 0.4333, 0.4427], ["O", 0.1688, 0.2699, 0.2899], ["La", 0.1127, 0.8839, 0.5821], ["O", 0.4827, 0.4897, 0.7464], ["O", 0.3089, 0.8505, 0.8178], ["La", 0.3485, 0.4671, 0.5748], ["O", 0.7892, 0.0502, 0.4817], ["Si", 0.0615, 0.4633, 0.5354], ["O", 0.6415, 0.7878, 0.3904], ["O", 0.4628, 0.3335, 0.6114], ["O", 0.074, 0.5428, 0.2285], ["O", 0.4718, 0.9577, 0.706], ["O", 0.7695, 0.1419, 0.614], ["La", 0.3381, 0.2826, 0.7081], ["O", 0.8643, 0.7242, 0.5899], ["La", 0.3928, 0.6828, 0.3759], ["O", 0.0837, 0.6911, 0.4549], ["Si", 0.0331, 0.5372, 0.4313], ["O", 0.9592, 0.9011, 0.6739], ["La", 0.199, 0.6069, 0.8205], ["O", 0.8874, 0.3379, 0.7753], ["La", 0.1062, 0.0679, 0.3371], ["La", 0.1081, 0.5499, 0.6701], ["Si", 0.698, 0.7337, 0.3378], ["O", 0.5684, 0.6848, 0.2948], ["Si", 0.388, 0.3647, 0.4221], ["O", 0.0159, 0.2147, 0.8181], ["H", 0.6327, 0.4009, 0.2612], ["H", 0.4305, 0.1455, 0.2721], ["H", 0.0332, 0.5736, 0.201], ["H", 0.4424, 0.7202, 0.2071], ["H", 0.9535, 0.8674, 0.8776], ["H", 0.8412, 0.0406, 0.8885], ["H", 0.2435, 0.4428, 0.902], ["H", 0.7057, 0.8336, 0.9009]]}, "definitions": "The barrier for holes is the channel's valence edge less the insulator's, and that for electrons is the insulator's conduction edge less the channel's. By our own rule, the glass's valence edge passes over one filled level for every 20 anions, which in oxides usually puts it 0.2 to 0.7 eV under the highest, and with nitrogen can put it further. Its conduction edge passes over up to as many empty levels that are spread over fewer than ten atoms.", "run_times": ["r²SCAN and HSE06 on the channel in our DFT code, 2 runs (3 to 12 atoms): 8 to 30 s each on 16 vCPUs (AMD EPYC, Intel Xeon).", "melt, quench and vibrations of the glass with PET-MAD, 6 runs (98 atoms): 1,743 to 2,119 s each on 4 vCPUs (AMD EPYC).", "r²SCAN relaxation of the glass in our DFT code, 6 runs (98 atoms): 202 to 848 s each on 16 vCPUs (AMD EPYC, Intel Xeon).", "levels of the glass in our DFT code, once with HSE06 and twice with dielectric-dependent PBE0, 6 runs (98 atoms): 207 to 514 s each on 16 vCPUs (AMD EPYC).", "melt and quench of the film with PET-MAD, 16 runs (118 atoms): 1,985 to 2,770 s each on 4 vCPUs (AMD EPYC).", "relaxation of the sheet on the film with PET-MAD and D3, 16 runs (154 atoms): 447 to 1,553 s each on 4 vCPUs (AMD EPYC).", "r²SCAN+rVV10 relaxation of the stack in our DFT code, 16 runs (154 atoms): 77 to 162 s each on 16 vCPUs (AMD EPYC, Intel Xeon)."]}